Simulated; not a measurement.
{"formula": "ScUS3", "space_group": "Cmcm", "property": "altermagnetism and spin splitting", "method": {"name": "r²SCAN", "program": "dft", "known_error": "Its classing of a given order agreed with a second analysis for all 137 antiferromagnets in our tests, so it is as sure as the calculated order and structure."}, "notes": ["The values leave out spin–orbit coupling.", "The remaining notes are on the crystal's structure and ground state.", "A partly filled 5f shell has several states in r²SCAN, and a calculation can end in one that is up to 0.1 eV per atom above the lowest, with another gap and another ranking of the magnetic orders.", "The moments on uranium are the spins alone, without the orbital moment, which opposes the spin and is usually as large or larger. The real moments on uranium, and their order, may be quite different, or they may vanish.", "r²SCAN puts the filled 5f levels of uranium too high and the empty ones too low, so the real gap may be much wider than r²SCAN's.", "The ground state's two gaps alone don't show whether spin–orbit coupling has inverted the bands.", "r²SCAN can choose the wrong magnetic order, or give one to a crystal that really has none."], "structure": {"cell": {"a": 3.76, "b": 12.221, "c": 9.224}, "sites": [["Sc", "4a", 0, 0, 0], ["U", "4c", 0, 0.2526, 0.25], ["S", "4c", 0, 0.9192, 0.25], ["S", "8f", 0, 0.3596, 0.5605]], "relaxed_in": "r²SCAN", "starting_structure": "a calculated one from the Materials Project"}, "values": {"is_altermagnet": false, "largest_spin_moment_within_a_sphere_μB": 2.44}, "ground_state": {"method": "r²SCAN", "program": "dft", "energy_above_hull_meV_per_atom": 0, "magnetic_order": "antiferromagnetic"}, "notes_on_the_results": {"notes": ["In the calculated order, spins are parallel out to 4.98 Å, and opposed in all of the U–U pairs at 6.39 Å and in none at 7.29 Å. The real crystal's pattern can be another.", "It isn't an altermagnet, since a translation takes one spin's atoms to the other's, which makes the two spins' bands the same at every k-point. None of the orders that were searched is one."]}}